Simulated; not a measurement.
{"formula": "Ag2NiScF7", "space_group": "Imm2", "property": "shifts of the vibrations at Γ with pressure", "method": {"name": "harmonic modes at Γ, from force constants by displacements in r²SCAN+U, in cells with 2% less and more volume, with the shape and atoms relaxed, in the same magnetic order", "program": "The DFT code, with our own scripts for the modes and their slopes", "known_error": "We haven't tested a magnet's slopes against measurement, but in 14 insulators without moments, half of 62 measured slopes, all under 10 cm⁻¹ per GPa, were met within 0.4."}, "notes": ["A Grüneisen parameter is −d ln ν/d ln V, and a slope is that times the frequency over the bulk modulus, both at zero pressure and 0 K.", "Under 50 cm⁻¹ neither a Grüneisen parameter nor a slope counts as a value, since a small error in the forces can change them much.", "In our tests, two codes' Grüneisen parameters differed by up to 0.15 for lines above 170 cm⁻¹, and mostly by up to 0.4 for those from 90 to 150, and none under 90 was compared. For a line near 90 cm⁻¹ that pressure softens fast, they were −5.9 and −4.4.", "Polar modes are taken at their transverse frequencies.", "Wavevectors q are in the reciprocal axes of the conventional cell. After ≡ comes the shortest equivalent one.", "The remaining notes are on the crystal's structure and ground state.", "In our tests on five chlorides and bromides, the gap in r²SCAN with a U was up to 1.5 eV too narrow. We have tested no fluoride, whose gap may be several eV too narrow.", "r²SCAN+U can choose the wrong magnetic order, or give one to a crystal that really has none."], "caution": "Some of these results are doubtful; see the notes after them.", "structure": {"cell": {"a": 7.432, "b": 10.525, "c": 7.778}, "sites": [["Ag", "4c", 0.2421, 0, 0], ["Ag", "4d", 0, 0.2658, 0.2105], ["Ni", "4c", 0.2481, 0, 0.4618], ["Sc", "4d", 0, 0.2481, 0.7148], ["F", "2a", 0, 0, 0.371], ["F", "2b", 0, 0.5, 0.0482], ["F", "4d", 0, 0.1545, 0.944], ["F", "4d", 0, 0.3487, 0.4907], ["F", "8e", 0.1978, 0.1325, 0.6392], ["F", "8e", 0.1999, 0.3666, 0.7848]], "relaxed_in": "r²SCAN+U (U = 2.4 eV on Ni)", "starting_structure": "a calculated one from the Materials Cloud three-dimensional crystals database, as copied in the data set Massive Atomic Diversity"}, "values": {"highest_mode_slope_cm-1_per_GPa": 7.4, "highest_mode_gruneisen_parameter": 0.94, "least_gruneisen_parameter_of_modes_from_50_cm-1": -2.3, "modes": [{"frequency_cm-1": 7, "symmetry": "A2", "allowed_in": "Raman", "gruneisen_parameter": null, "slope_cm-1_per_GPa": null, "kinetic_energy_and_motion": "F 95%"}, {"frequency_cm-1": 25, "symmetry": "B2", "allowed_in": "Raman and infrared", "gruneisen_parameter": null, "slope_cm-1_per_GPa": null, "kinetic_energy_and_motion": "Ag 85%"}, {"frequency_cm-1": 25, "symmetry": "B1", "allowed_in": "Raman and infrared", "gruneisen_parameter": null, "slope_cm-1_per_GPa": null, "kinetic_energy_and_motion": "Ag 95%"}, {"frequency_cm-1": 26, "symmetry": "A1", "allowed_in": "Raman and infrared", "gruneisen_parameter": null, "slope_cm-1_per_GPa": null, "kinetic_energy_and_motion": "Ag 95%"}, {"frequency_cm-1": 48, "symmetry": "A1", "allowed_in": "Raman and infrared", "gruneisen_parameter": null, "slope_cm-1_per_GPa": null, "kinetic_energy_and_motion": "Ag 80%"}, {"frequency_cm-1": 55, "symmetry": "A2", "allowed_in": "Raman", "gruneisen_parameter": -2.3, "slope_cm-1_per_GPa": -1.8, "kinetic_energy_and_motion": "Ag 75%, F 17%"}, {"frequency_cm-1": 59, "symmetry": "B2", "allowed_in": "Raman and infrared", "gruneisen_parameter": -0.6, "slope_cm-1_per_GPa": -0.5, "kinetic_energy_and_motion": "Ag 65%, Sc 17%, F 16%"}, {"frequency_cm-1": 63, "symmetry": "B1", "allowed_in": "Raman and infrared", "gruneisen_parameter": -1.7, "slope_cm-1_per_GPa": -1.5, "kinetic_energy_and_motion": "Ag 86%"}, {"frequency_cm-1": 63, "symmetry": "A2", "allowed_in": "Raman", "gruneisen_parameter": 0.9, "slope_cm-1_per_GPa": 0.8, "kinetic_energy_and_motion": "Ag 94%"}, {"frequency_cm-1": 64, "symmetry": "A1", "allowed_in": "Raman and infrared", "gruneisen_parameter": -1.0, "slope_cm-1_per_GPa": -0.9, "kinetic_energy_and_motion": "Ag 78%, F 16%"}, {"frequency_cm-1": 68, "symmetry": "B2", "allowed_in": "Raman and infrared", "gruneisen_parameter": 0.5, "slope_cm-1_per_GPa": 0.5, "kinetic_energy_and_motion": "Ag 49%, F 32%, Ni 15%"}, {"frequency_cm-1": 85, "symmetry": "B2", "allowed_in": "Raman and infrared", "gruneisen_parameter": 0.0, "slope_cm-1_per_GPa": 0.0, "kinetic_energy_and_motion": "F 94%"}, {"frequency_cm-1": 92, "symmetry": "A1", "allowed_in": "Raman and infrared", "gruneisen_parameter": 1.0, "slope_cm-1_per_GPa": 1.3, "kinetic_energy_and_motion": "Ag 48%, F 27%, Ni 19%"}, {"frequency_cm-1": 100, "symmetry": "B1", "allowed_in": "Raman and infrared", "gruneisen_parameter": 1.9, "slope_cm-1_per_GPa": 2.7, "kinetic_energy_and_motion": "Ag 46%, F 26%, Ni 26%"}, {"frequency_cm-1": 106, "symmetry": "B1", "allowed_in": "Raman and infrared", "gruneisen_parameter": -0.5, "slope_cm-1_per_GPa": -0.8, "kinetic_energy_and_motion": "F 59%, Ni 26%"}, {"frequency_cm-1": 112, "symmetry": "B2", "allowed_in": "Raman and infrared", "gruneisen_parameter": -0.7, "slope_cm-1_per_GPa": -1.1, "kinetic_energy_and_motion": "F 100%"}, {"frequency_cm-1": 137, "symmetry": "B2", "allowed_in": "Raman and infrared", "gruneisen_parameter": 0.0, "slope_cm-1_per_GPa": 0.0, "kinetic_energy_and_motion": "F 72%, Ag 20%"}, {"frequency_cm-1": 138, "symmetry": "A2", "allowed_in": "Raman", "gruneisen_parameter": 1.1, "slope_cm-1_per_GPa": 2.2, "kinetic_energy_and_motion": "F 37%, Ni 33%, Sc 18%"}, {"frequency_cm-1": 142, "symmetry": "B1", "allowed_in": "Raman and infrared", "gruneisen_parameter": 0.5, "slope_cm-1_per_GPa": 1.0, "kinetic_energy_and_motion": "F 97%"}, {"frequency_cm-1": 142, "symmetry": "A1", "allowed_in": "Raman and infrared", "gruneisen_parameter": 1.3, "slope_cm-1_per_GPa": 2.7, "kinetic_energy_and_motion": "F 74%"}, {"frequency_cm-1": 148, "symmetry": "A2", "allowed_in": "Raman", "gruneisen_parameter": 2.1, "slope_cm-1_per_GPa": 4.4, "kinetic_energy_and_motion": "F 94%"}, {"frequency_cm-1": 150, "symmetry": "A1", "allowed_in": "Raman and infrared", "gruneisen_parameter": 0.6, "slope_cm-1_per_GPa": 1.3, "kinetic_energy_and_motion": "F 72%"}, {"frequency_cm-1": 154, "symmetry": "A1", "allowed_in": "Raman and infrared", "gruneisen_parameter": 0.4, "slope_cm-1_per_GPa": 0.8, "kinetic_energy_and_motion": "F 61%, Sc 19%"}, {"frequency_cm-1": 158, "symmetry": "A2", "allowed_in": "Raman", "gruneisen_parameter": 0.6, "slope_cm-1_per_GPa": 1.3, "kinetic_energy_and_motion": "F 91%"}, {"frequency_cm-1": 173, "symmetry": "A2", "allowed_in": "Raman", "gruneisen_parameter": -0.46, "slope_cm-1_per_GPa": -1.1, "kinetic_energy_and_motion": "F 82%"}, {"frequency_cm-1": 174, "symmetry": "B2", "allowed_in": "Raman and infrared", "gruneisen_parameter": 0.98, "slope_cm-1_per_GPa": 2.4, "kinetic_energy_and_motion": "F 84%"}, {"frequency_cm-1": 176, "symmetry": "B1", "allowed_in": "Raman and infrared", "gruneisen_parameter": 1.81, "slope_cm-1_per_GPa": 4.5, "kinetic_energy_and_motion": "F 63%, Ni 21%"}, {"frequency_cm-1": 180, "symmetry": "A1", "allowed_in": "Raman and infrared", "gruneisen_parameter": 0.9, "slope_cm-1_per_GPa": 2.3, "kinetic_energy_and_motion": "F 99%"}, {"frequency_cm-1": 182, "symmetry": "B2", "allowed_in": "Raman and infrared", "gruneisen_parameter": 0.28, "slope_cm-1_per_GPa": 0.7, "kinetic_energy_and_motion": "F 63%, Sc 28%"}, {"frequency_cm-1": 188, "symmetry": "B1", "allowed_in": "Raman and infrared", "gruneisen_parameter": 1.58, "slope_cm-1_per_GPa": 4.2, "kinetic_energy_and_motion": "F 94%"}, {"frequency_cm-1": 192, "symmetry": "B2", "allowed_in": "Raman and infrared", "gruneisen_parameter": 1.41, "slope_cm-1_per_GPa": 3.8, "kinetic_energy_and_motion": "F 100%"}, {"frequency_cm-1": 195, "symmetry": "A2", "allowed_in": "Raman", "gruneisen_parameter": 1.7, "slope_cm-1_per_GPa": 4.7, "kinetic_energy_and_motion": "F 87%"}, {"frequency_cm-1": 196, "symmetry": "B1", "allowed_in": "Raman and infrared", "gruneisen_parameter": 0.48, "slope_cm-1_per_GPa": 1.3, "kinetic_energy_and_motion": "F 55%, Ni 32%"}, {"frequency_cm-1": 202, "symmetry": "A1", "allowed_in": "Raman and infrared", "gruneisen_parameter": 0.74, "slope_cm-1_per_GPa": 2.1, "kinetic_energy_and_motion": "F 72%, Sc 17%"}, {"frequency_cm-1": 205, "symmetry": "A2", "allowed_in": "Raman", "gruneisen_parameter": 0.86, "slope_cm-1_per_GPa": 2.5, "kinetic_energy_and_motion": "F 90%"}, {"frequency_cm-1": 211, "symmetry": "B1", "allowed_in": "Raman and infrared", "gruneisen_parameter": 1.0, "slope_cm-1_per_GPa": 3.0, "kinetic_energy_and_motion": "F 77%"}, {"frequency_cm-1": 227, "symmetry": "B2", "allowed_in": "Raman and infrared", "gruneisen_parameter": 0.94, "slope_cm-1_per_GPa": 3.0, "kinetic_energy_and_motion": "F 96%"}, {"frequency_cm-1": 236, "symmetry": "A1", "allowed_in": "Raman and infrared", "gruneisen_parameter": 0.85, "slope_cm-1_per_GPa": 2.9, "kinetic_energy_and_motion": "F 70%"}, {"frequency_cm-1": 251, "symmetry": "B2", "allowed_in": "Raman and infrared", "gruneisen_parameter": 1.42, "slope_cm-1_per_GPa": 5.0, "kinetic_energy_and_motion": "F 57%, Sc 24%"}, {"frequency_cm-1": 259, "symmetry": "A1", "allowed_in": "Raman and infrared", "gruneisen_parameter": 1.99, "slope_cm-1_per_GPa": 7.3, "kinetic_energy_and_motion": "F 88%"}, {"frequency_cm-1": 272, "symmetry": "B1", "allowed_in": "Raman and infrared", "gruneisen_parameter": 0.76, "slope_cm-1_per_GPa": 2.9, "kinetic_energy_and_motion": "F 100%"}, {"frequency_cm-1": 274, "symmetry": "A1", "allowed_in": "Raman and infrared", "gruneisen_parameter": 1.08, "slope_cm-1_per_GPa": 4.2, "kinetic_energy_and_motion": "F 96%"}, {"frequency_cm-1": 289, "symmetry": "B2", "allowed_in": "Raman and infrared", "gruneisen_parameter": 0.91, "slope_cm-1_per_GPa": 3.7, "kinetic_energy_and_motion": "F 99%"}, {"frequency_cm-1": 292, "symmetry": "A1", "allowed_in": "Raman and infrared", "gruneisen_parameter": 0.8, "slope_cm-1_per_GPa": 3.3, "kinetic_energy_and_motion": "F 100%"}, {"frequency_cm-1": 331, "symmetry": "A1", "allowed_in": "Raman and infrared", "gruneisen_parameter": 0.78, "slope_cm-1_per_GPa": 3.7, "kinetic_energy_and_motion": "Ni 61%, F 20%, Sc 19%; stretches Ni–F"}, {"frequency_cm-1": 336, "symmetry": "B2", "allowed_in": "Raman and infrared", "gruneisen_parameter": 1.34, "slope_cm-1_per_GPa": 6.3, "kinetic_energy_and_motion": "Ni 49%, Sc 27%, F 24%; stretches Ni–F"}, {"frequency_cm-1": 354, "symmetry": "A1", "allowed_in": "Raman and infrared", "gruneisen_parameter": 1.21, "slope_cm-1_per_GPa": 6.1, "kinetic_energy_and_motion": "Ni 57%, F 32%; stretches Ni–F"}, {"frequency_cm-1": 366, "symmetry": "B1", "allowed_in": "Raman and infrared", "gruneisen_parameter": 1.25, "slope_cm-1_per_GPa": 6.5, "kinetic_energy_and_motion": "Ni 36%, F 32%, Sc 32%; stretches Ni–F"}, {"frequency_cm-1": 369, "symmetry": "A2", "allowed_in": "Raman", "gruneisen_parameter": 1.14, "slope_cm-1_per_GPa": 6.0, "kinetic_energy_and_motion": "Ni 34%, F 33%, Sc 32%; stretches Ni–F"}, {"frequency_cm-1": 379, "symmetry": "B2", "allowed_in": "Raman and infrared", "gruneisen_parameter": 1.41, "slope_cm-1_per_GPa": 7.6, "kinetic_energy_and_motion": "F 100%; stretches Sc–F"}, {"frequency_cm-1": 399, "symmetry": "A1", "allowed_in": "Raman and infrared", "gruneisen_parameter": 1.1, "slope_cm-1_per_GPa": 6.2, "kinetic_energy_and_motion": "F 100%; stretches Sc–F"}, {"frequency_cm-1": 405, "symmetry": "B1", "allowed_in": "Raman and infrared", "gruneisen_parameter": 1.45, "slope_cm-1_per_GPa": 8.3, "kinetic_energy_and_motion": "F 100%; stretches Ni–F"}, {"frequency_cm-1": 412, "symmetry": "B2", "allowed_in": "Raman and infrared", "gruneisen_parameter": 1.32, "slope_cm-1_per_GPa": 7.7, "kinetic_energy_and_motion": "F 55%, Sc 45%; stretches Sc–F"}, {"frequency_cm-1": 416, "symmetry": "A1", "allowed_in": "Raman and infrared", "gruneisen_parameter": 1.32, "slope_cm-1_per_GPa": 7.8, "kinetic_energy_and_motion": "F 59%, Sc 41%; stretches Sc–F"}, {"frequency_cm-1": 432, "symmetry": "A2", "allowed_in": "Raman", "gruneisen_parameter": 1.45, "slope_cm-1_per_GPa": 8.9, "kinetic_energy_and_motion": "F 100%; stretches Sc–F and Ni–F"}, {"frequency_cm-1": 469, "symmetry": "B1", "allowed_in": "Raman and infrared", "gruneisen_parameter": 1.33, "slope_cm-1_per_GPa": 8.8, "kinetic_energy_and_motion": "F 77%, Ni 17%; stretches Ni–F"}, {"frequency_cm-1": 482, "symmetry": "B2", "allowed_in": "Raman and infrared", "gruneisen_parameter": 1.25, "slope_cm-1_per_GPa": 8.6, "kinetic_energy_and_motion": "F 71%, Sc 28%; stretches Sc–F"}, {"frequency_cm-1": 488, "symmetry": "A1", "allowed_in": "Raman and infrared", "gruneisen_parameter": 1.27, "slope_cm-1_per_GPa": 8.8, "kinetic_energy_and_motion": "F 70%, Sc 29%; stretches Sc–F"}, {"frequency_cm-1": 500, "symmetry": "A2", "allowed_in": "Raman", "gruneisen_parameter": 1.36, "slope_cm-1_per_GPa": 9.6, "kinetic_energy_and_motion": "F 69%, Sc 30%; stretches Sc–F"}, {"frequency_cm-1": 512, "symmetry": "B1", "allowed_in": "Raman and infrared", "gruneisen_parameter": 1.38, "slope_cm-1_per_GPa": 10.0, "kinetic_energy_and_motion": "F 75%, Sc 21%; stretches Sc–F and Ni–F"}, {"frequency_cm-1": 533, "symmetry": "B2", "allowed_in": "Raman and infrared", "gruneisen_parameter": 0.93, "slope_cm-1_per_GPa": 7.1, "kinetic_energy_and_motion": "F 99%; stretches Sc–F and Ni–F"}, {"frequency_cm-1": 543, "symmetry": "B1", "allowed_in": "Raman and infrared", "gruneisen_parameter": 0.94, "slope_cm-1_per_GPa": 7.2, "kinetic_energy_and_motion": "F 99%; stretches Ni–F"}, {"frequency_cm-1": 560, "symmetry": "A1", "allowed_in": "Raman and infrared", "gruneisen_parameter": 0.94, "slope_cm-1_per_GPa": 7.4, "kinetic_energy_and_motion": "F 100%; stretches Sc–F and Ni–F"}], "bulk_modulus_GPa": 71, "percent_change_of_axes_for_1_percent_of_volume": {"a": 0.19, "b": 0.27, "c": 0.54}}, "ground_state": {"method": "r²SCAN+U", "program": "dft", "energy_above_hull_meV_per_atom": 13, "magnetic_order": "antiferromagnetic"}, "notes_on_the_results": {"notes": ["The line at 7 cm⁻¹ would turn imaginary within the range of volume, so its slope holds only close to the relaxed crystal.", "The lowest frequency is too near zero to tell whether the crystal would distort, since for such a vibration a real one under 20 cm⁻¹ can't be told from an imaginary one.", "Its harmonic spectrum, by frozen waves, has a mode of 27i cm⁻¹ at the zone-boundary point q = (0, 0, 1) ≡ (0, 1, 0), so the crystal may distort at 0 K, and all of this is for the undistorted structure."]}, "run_times": {"this_property": ["r²SCAN+U relaxation in a fixed cell, 6 runs (22 atoms, 5×5×5 k-mesh, spin-polarised, 4 steps): 61 to 94 s each on 16 vCPUs (AMD EPYC), summing to 8.3 min.", "r²SCAN+U finite-difference Γ-point phonons with their ground state, 3 runs (22 atoms, 48 k-points, spin-polarised): 22 to 35 min each on 16 vCPUs (Intel Xeon), summing to 80 min.", "Together these used 24 vCPU-hours."]}}